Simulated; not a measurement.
{"material": "VB on AlGaN₂(10-10)", "family": "contacts to nitride semiconductors", "design": {"semiconductor": "AlGaN2", "face": "(10-10)", "contact": "VB"}, "name": "VB on AlGaN₂(10-10)", "semiconductor": "AlGaN2", "semiconductor_face": "(10-10)", "contact": "VB", "contact_structure": "relaxed from COD 2107291", "contact_space_group": "Cmcm", "spin": "none, so any magnetic order is left out", "terminating_element": null, "segregated_element": null, "method": "Periodic cells of alternating semiconductor and contact, each with two interfaces and its own orientation of the contact, which takes the strain. The learned potential PET-MAD chose each cell's endings and arrangement. Our DFT code then relaxed all but the semiconductor's middle in r²SCAN (PAW, 480 eV). A barrier joins r²SCAN's Fermi level to the bulk's HSE06 band edges through the electrostatic potential in that middle, with spin–orbit coupling in the valence edge. It is the named face's, and the interface energy is the mean of that face's and the opposite one's. The interface energy is against the bulk semiconductor and the strained contact, whose strain energy is the learned potential's, at the chemical potentials given, which are in the middle of any range that is left free, and against the pure element for any added atoms. That with no reservoir has each cell at the potentials that favour it least, of those that the two crystals allow with the difference between the two mixed elements held as given. A relaxation has settled once its forces are under 0.12 eV/Å and the next step promises under 0.03 eV, or once they are under 0.35 eV/Å and two steps have gained under 0.03 eV.", "check_against_measurements": {"summary": "This method failed its comparison with measurements on such contacts. Against published electron barriers of 13 contacts on GaN and AlN, it was 1.16 eV off (root mean square), though studies of n-type and p-type layers differ by more than that among themselves. Within one study, the difference between two contacts was 1.00 eV off, which is worse than the 0.42 eV of predicting none. AlGaN₂, BN, most compounds and interface energies are unchecked. That comparison came before the search was made to favour stoichiometric faces, and a rerun of most of its cases was still worse than predicting none. The calculated gaps of GaN and AlN are 3.15 and 5.61 eV, against a measured 3.43 (Liu et al., MRS Proceedings) and 6.02 (Physical Review B 82, 075208, 2010). So these values are this method's, and aren't known to be a real contact's.", "properties": {}}, "notes": ["this face is nonpolar, but the ordered crystal's two sides differ, so the barrier is one side's, and is rough, as the potential's slope in the semiconductor's middle is followed in a straight line to the face", "every interface is clean and at 0 K; the search lets the outer 3 to 4 Å of each crystal mix, which for a reactive metal can take up most or all of the contact, as that may be only 11 Å thick", "the search is short and can miss the lowest arrangement, and the barriers have no image lowering or band bending", "the k-mesh is shifted to leave out the zone's centre, so states at a band's very edge aren't sampled; a negative barrier means that the Fermi level lies in the band, and its size is rough", "VASP supplied the band edges' small steps from the k-mesh to the true extrema, and the spin–orbit shift", "the two mixed elements' chemical potentials differ as the energies of formation of AlN and GaN do, or as nearly as the contact allows", "in choosing the cells, any more or less N than a stoichiometric face has was priced at whichever end of the semiconductor's range of chemical potentials favours it least", "AlGaN₂ is an ordered crystal, which stands for the alloy with equal parts"], "electron_barrier_eV": 1.69, "hole_barrier_eV": 2.5, "hse06_band_gap_eV": 4.18, "interface_energy_J_per_m2": 2.36, "interface_energy_with_no_reservoir_J_per_m2": 3.34, "values_are": "means over the cells", "cells_without_a_result": 0, "barrier_standard_error_eV": 0.2, "barrier_standard_error_is": "from these cells' scatter", "chemical_potentials_against_the_elements_eV": {"Al": -2.6, "Ga": -0.65, "N": -0.65, "V": -0.92, "B": -0.92}, "cells": [{"contact_face": "(021)", "contact_strains_percent": [3.8, 2.4], "area_angstrom2": 64.1, "formula": "Al38B40Ga41N80V49", "electron_barrier_eV": 1.89, "hole_barrier_eV": 2.3, "interface_energy_J_per_m2": 2.31, "rough_electron_barrier_at_the_opposite_face_eV": 1.82, "k_mesh": [4, 4, 1], "largest_force_eV_per_angstrom": 0.079, "relaxation_settled": true, "thickest_mixed_layer_angstrom": 0.3, "contact_atoms": 89, "contact_atoms_over_3.6_angstrom_from_the_semiconductors": 51, "structure_from_the_learned_potential": {"lattice_angstrom": [[6.291, 0.0, 0.0], [0.0, 10.195, 0.0], [-2.67, -1.214, 40.807]], "species": ["V", "V", "V", "V", "V", "V", "V", "V", "B", "B", "B", "B", "B", "B", "B", "B", "V", "V", "V", "V", "V", "V", "V", "V", "N", "N", "N", "N", "Ga", "Ga", "Ga", "Ga", "Al", "Al", "Al", "Al", "N", "N", "N", "N", "N", "N", "N", "N", "Ga", "Ga", "Ga", "Ga", "Al", "Al", "Al", "Al", "N", "N", "N", "N", "N", "N", "N", "N", "Ga", "Ga", "Ga", "Ga", "Al", "N", "Al", "N", "Al", "N", "Al", "N", "Ga", "N", "Ga", "N", "Ga", "N", "Ga", "N", "Al", "N", "Al", "N", "Al", "N", "Al", "N", "Ga", "N", "Ga", "N", "Ga", "N", "Ga", "N", "Al", "N", "Al", "N", "Al", "N", "Al", "N", "Ga", "N", "Ga", "N", "Ga", "N", "Ga", "N", "Al", "N", "Al", "N", "Al", "N", "Al", "N", "Ga", "N", "Ga", "N", "Ga", "N", "Ga", "N", "Al", "N", "Al", "N", "Al", "N", "Al", "N", "Ga", "N", "Ga", "N", "Ga", "N", "Ga", "N", "Al", "Al", "Al", "Al", "N", "N", "N", "N", "N", "N", "N", "N", "Ga", "Ga", "Ga", "Ga", "Al", "Al", "Al", "Al", "N", "N", "N", "N", "N", "N", "N", "N", "Ga", "Ga", "Ga", "Ga", "Al", "Al", "V", "Ga", "N", "N", "N", "N", "V", "V", "V", "V", "V", "V", "V", "V", "B", "B", "B", "B", "B", "B", "B", "B", "V", "V", "V", "V", "V", "V", "V", "V", "B", "B", "B", "B", "B", "B", "B", "B", "V", "V", "V", "V", "V", "V", "V", "V", "B", "B", "B", "B", "B", "B", "B", "B", "V", "V", "V", "V", "V", "V", "V", "V", "B", "B", "B", "B", "B", "B", "B", "B"], "cartesian_positions_angstrom": [[2.35, 8.115, -16.95], [5.495, 8.115, -16.95], [0.803, 3.017, -16.95], [3.948, 3.017, -16.95], [0.774, 5.844, -16.738], [3.92, 5.844, -16.738], [2.377, 0.747, -16.739], [5.523, 0.747, -16.739], [0.787, 9.479, -15.96], [2.366, 4.382, -15.96], [3.932, 9.479, -15.96], [5.511, 4.382, -15.96], [3.898, 7.774, -15.408], [0.753, 7.774, -15.408], [5.544, 2.676, -15.407], [2.399, 2.676, -15.407], [0.891, 1.159, -14.585], [4.036, 1.159, -14.585], [5.41, 6.258, -14.585], [2.264, 6.258, -14.585], [5.506, 9.228, -14.468], [0.794, 4.132, -14.468], [2.36, 9.228, -14.468], [3.939, 4.132, -14.468], [5.717, 0.569, -13.226], [2.571, 0.569, -13.226], [3.721, 5.667, -13.226], [0.575, 5.667, -13.226], [5.662, 2.569, -13.081], [2.516, 2.569, -13.081], [3.79, 7.666, -13.08], [0.645, 7.666, -13.08], [6.174, 10.185, -11.405], [3.264, 5.088, -11.403], [3.028, 10.185, -11.405], [0.119, 5.088, -11.403], [3.278, 8.295, -11.317], [0.133, 8.295, -11.317], [3.012, 3.198, -11.316], [6.157, 3.198, -11.316], [1.462, 0.564, -10.478], [4.83, 5.662, -10.477], [4.607, 0.564, -10.478], [1.684, 5.662, -10.477], [4.842, 7.614, -10.393], [1.696, 7.614, -10.393], [1.448, 2.516, -10.394], [4.594, 2.516, -10.394], [4.755, 5.096, -8.63], [1.537, 10.194, -8.631], [4.682, 10.194, -8.631], [1.61, 5.096, -8.63], [1.612, 8.302, -8.615], [4.757, 8.302, -8.615], [1.533, 3.204, -8.615], [4.679, 3.204, -8.616], [6.258, 0.577, -7.732], [3.113, 0.577, -7.732], [3.178, 5.674, -7.732], [0.032, 5.674, -7.732], [0.034, 7.636, -7.698], [3.179, 7.636, -7.698], [6.257, 2.538, -7.699], [3.112, 2.538, -7.699], [3.142, 0.009, -5.896], [3.15, 8.31, -5.903], [3.15, 5.106, -5.896], [3.14, 3.213, -5.903], [-0.004, 0.009, -5.896], [0.005, 8.31, -5.903], [0.005, 5.106, -5.896], [-0.005, 3.213, -5.903], [1.573, 7.647, -4.994], [1.573, 5.681, -4.994], [1.573, 2.55, -4.994], [1.573, 0.584, -4.994], [4.718, 7.647, -4.994], [4.718, 5.681, -4.994], [4.718, 2.55, -4.994], [4.718, 0.584, -4.994], [4.718, 0.012, -3.178], [4.718, 8.314, -3.178], [4.718, 5.109, -3.178], [4.718, 3.217, -3.178], [1.573, 0.012, -3.178], [1.573, 8.314, -3.178], [1.573, 5.109, -3.178], [1.573, 3.217, -3.178], [3.145, 7.647, -2.27], [3.145, 5.681, -2.27], [3.145, 2.55, -2.27], [3.145, 0.584, -2.27], [0.0, 7.647, -2.27], [0.0, 5.681, -2.27], [0.0, 2.55, -2.27], [0.0, 0.584, -2.27], [0.0, 0.012, -0.454], [0.0, 8.314, -0.454], [0.0, 5.109, -0.454], [0.0, 3.217, -0.454], [3.145, 0.012, -0.454], [3.145, 8.314, -0.454], [3.145, 5.109, -0.454], [3.145, 3.217, -0.454], [4.718, 7.647, 0.454], [4.718, 5.681, 0.454], [4.718, 2.55, 0.454], [4.718, 0.584, 0.454], [1.573, 7.647, 0.454], [1.573, 5.681, 0.454], [1.573, 2.55, 0.454], [1.573, 0.584, 0.454], [1.573, 0.012, 2.27], [1.573, 8.314, 2.27], [1.573, 5.109, 2.27], [1.573, 3.217, 2.27], [4.718, 0.012, 2.27], [4.718, 8.314, 2.27], [4.718, 5.109, 2.27], [4.718, 3.217, 2.27], [0.0, 7.647, 3.178], [0.0, 5.681, 3.178], [0.0, 2.55, 3.178], [0.0, 0.584, 3.178], [3.145, 7.647, 3.178], [3.145, 5.681, 3.178], [3.145, 2.55, 3.178], [3.145, 0.584, 3.178], [3.145, 0.012, 4.994], [3.145, 8.314, 4.994], [3.145, 5.109, 4.994], [3.145, 3.217, 4.994], [0.0, 0.012, 4.994], [0.0, 8.314, 4.994], [0.0, 5.109, 4.994], [0.0, 3.217, 4.994], [1.572, 7.652, 5.902], [1.569, 5.69, 5.889], [1.572, 2.552, 5.894], [1.577, 0.586, 5.903], [4.717, 7.653, 5.902], [4.714, 5.69, 5.89], [4.718, 2.552, 5.895], [4.724, 0.586, 5.905], [1.553, 5.112, 7.682], [4.698, 5.111, 7.683], [1.603, 10.205, 7.701], [4.75, 10.206, 7.704], [1.56, 3.214, 7.725], [4.707, 3.213, 7.727], [4.716, 8.316, 7.75], [1.571, 8.315, 7.75], [6.267, 5.694, 8.572], [3.121, 5.694, 8.574], [3.182, 0.583, 8.606], [0.043, 0.578, 8.622], [3.132, 2.548, 8.626], [6.28, 2.547, 8.63], [6.284, 7.649, 8.647], [3.14, 7.652, 8.653], [6.229, 5.099, 10.348], [3.082, 5.095, 10.35], [3.245, 10.238, 10.396], [0.115, 10.217, 10.411], [6.25, 3.223, 10.456], [3.1, 3.219, 10.459], [6.272, 8.328, 10.538], [3.127, 8.343, 10.541], [4.65, 5.68, 11.186], [1.506, 5.678, 11.192], [4.846, 0.672, 11.288], [1.706, 0.677, 11.308], [4.671, 2.655, 11.399], [1.526, 2.634, 11.416], [1.543, 7.628, 11.42], [4.684, 7.634, 11.43], [4.501, 5.36, 13.014], [1.348, 5.363, 13.02], [5.601, 0.438, 13.072], [2.669, 0.332, 13.107], [4.474, 3.356, 13.223], [1.339, 3.352, 13.231], [1.314, 7.354, 13.389], [4.453, 7.329, 13.391], [4.425, 8.975, 14.401], [6.025, 3.849, 14.448], [2.874, 3.872, 14.453], [1.206, 8.937, 14.446], [4.397, 1.715, 14.63], [2.876, 6.737, 14.63], [6.012, 6.744, 14.635], [1.208, 1.748, 14.685], [5.965, 0.225, 15.342], [2.796, 0.239, 15.429], [1.287, 5.292, 15.445], [4.434, 5.287, 15.451], [2.822, 8.702, 15.953], [5.964, 8.692, 15.98], [4.43, 3.611, 16.056], [1.28, 3.618, 16.059], [2.83, 2.141, 16.766], [5.989, 2.136, 16.772], [4.408, 7.225, 16.766], [1.265, 7.224, 16.77], [4.397, 10.056, 16.965], [1.25, 10.05, 16.969], [2.852, 4.953, 17.001], [5.996, 4.951, 17.002], [2.834, 8.6, 17.756], [5.976, 8.599, 17.764], [1.27, 3.502, 17.804], [4.414, 3.499, 17.801], [2.837, 6.878, 18.348], [5.981, 6.877, 18.35], [1.266, 1.774, 18.356], [4.407, 1.774, 18.354], [2.838, 0.328, 19.128], [5.982, 0.328, 19.127], [1.265, 5.433, 19.143], [4.41, 5.432, 19.143], [2.839, 3.143, 19.36], [5.984, 3.143, 19.361], [1.264, 8.246, 19.341], [4.408, 8.246, 19.342], [2.836, 6.798, 20.13], [5.981, 6.797, 20.13], [1.266, 1.689, 20.132], [4.411, 1.689, 20.132], [2.835, 5.071, 20.71], [5.98, 5.071, 20.71], [1.266, 10.164, 20.706], [4.412, 10.165, 20.705], [2.84, 8.715, 21.488], [5.986, 8.716, 21.488], [1.262, 3.617, 21.492], [4.408, 3.617, 21.491], [2.841, 1.332, 21.703], [5.987, 1.332, 21.703], [1.261, 6.434, 21.703], [4.406, 6.434, 21.703], [2.829, 4.987, 22.487], [5.975, 4.987, 22.487], [1.272, 10.082, 22.485], [4.418, 10.082, 22.485], [2.834, 3.262, 23.06], [5.98, 3.262, 23.06], [1.267, 8.359, 23.058], [4.412, 8.359, 23.058]]}, "structure_relaxed_in_r2scan": {"lattice_angstrom": [[6.291, 0.0, 0.0], [0.0, 10.195, 0.0], [-2.676, -1.164, 40.771]], "species": ["V", "V", "V", "V", "V", "V", "V", "V", "B", "B", "B", "B", "B", "B", "B", "B", "V", "V", "V", "V", "V", "V", "V", "V", "N", "N", "N", "N", "Ga", "Ga", "Ga", "Ga", "Al", "Al", "Al", "Al", "N", "N", "N", "N", "N", "N", "N", "N", "Ga", "Ga", "Ga", "Ga", "Al", "Al", "Al", "Al", "N", "N", "N", "N", "N", "N", "N", "N", "Ga", "Ga", "Ga", "Ga", "Al", "N", "Al", "N", "Al", "N", "Al", "N", "Ga", "N", "Ga", "N", "Ga", "N", "Ga", "N", "Al", "N", "Al", "N", "Al", "N", "Al", "N", "Ga", "N", "Ga", "N", "Ga", "N", "Ga", "N", "Al", "N", "Al", "N", "Al", "N", "Al", "N", "Ga", "N", "Ga", "N", "Ga", "N", "Ga", "N", "Al", "N", "Al", "N", "Al", "N", "Al", "N", "Ga", "N", "Ga", "N", "Ga", "N", "Ga", "N", "Al", "N", "Al", "N", "Al", "N", "Al", "N", "Ga", "N", "Ga", "N", "Ga", "N", "Ga", "N", "Al", "Al", "Al", "Al", "N", "N", "N", "N", "N", "N", "N", "N", "Ga", "Ga", "Ga", "Ga", "Al", "Al", "Al", "Al", "N", "N", "N", "N", "N", "N", "N", "N", "Ga", "Ga", "Ga", "Ga", "Al", "Al", "V", "Ga", "N", "N", "N", "N", "V", "V", "V", "V", "V", "V", "V", "V", "B", "B", "B", "B", "B", "B", "B", "B", "V", "V", "V", "V", "V", "V", "V", "V", "B", "B", "B", "B", "B", "B", "B", "B", "V", "V", "V", "V", "V", "V", "V", "V", "B", "B", "B", "B", "B", "B", "B", "B", "V", "V", "V", "V", "V", "V", "V", "V", "B", "B", "B", "B", "B", "B", "B", "B"], "cartesian_positions_angstrom": [[2.344, 8.078, -16.965], [5.488, 8.081, -16.965], [0.804, 2.98, -16.972], [3.946, 2.982, -16.97], [0.778, 5.818, -16.75], [3.922, 5.82, -16.75], [2.372, 0.723, -16.75], [5.519, 0.722, -16.748], [0.778, 9.454, -15.962], [2.369, 4.356, -15.963], [3.922, 9.454, -15.964], [5.517, 4.357, -15.963], [3.893, 7.726, -15.436], [0.746, 7.726, -15.436], [5.546, 2.629, -15.437], [2.4, 2.629, -15.437], [0.868, 1.118, -14.575], [4.014, 1.118, -14.575], [5.421, 6.212, -14.575], [2.276, 6.214, -14.574], [5.493, 9.199, -14.496], [0.798, 4.099, -14.493], [2.35, 9.198, -14.494], [3.943, 4.1, -14.496], [5.701, 0.569, -13.226], [2.555, 0.569, -13.227], [3.738, 5.666, -13.226], [0.594, 5.666, -13.226], [5.636, 2.594, -13.085], [2.492, 2.594, -13.084], [3.8, 7.691, -13.085], [0.651, 7.69, -13.085], [6.176, 10.204, -11.414], [3.261, 5.106, -11.414], [3.031, 10.204, -11.414], [0.116, 5.106, -11.414], [3.279, 8.318, -11.303], [0.134, 8.319, -11.303], [3.012, 3.221, -11.302], [6.158, 3.221, -11.303], [1.466, 0.587, -10.466], [4.826, 5.684, -10.465], [4.612, 0.587, -10.466], [1.68, 5.684, -10.466], [4.841, 7.638, -10.406], [1.696, 7.638, -10.406], [1.45, 2.54, -10.406], [4.596, 2.54, -10.405], [4.752, 5.108, -8.643], [1.539, 10.206, -8.643], [4.684, 10.206, -8.643], [1.607, 5.108, -8.643], [1.613, 8.314, -8.604], [4.759, 8.314, -8.604], [1.532, 3.216, -8.604], [4.678, 3.216, -8.604], [6.261, 0.587, -7.725], [3.115, 0.587, -7.725], [3.176, 5.685, -7.725], [0.031, 5.685, -7.725], [0.035, 7.646, -7.706], [3.18, 7.646, -7.706], [6.257, 2.548, -7.706], [3.111, 2.548, -7.706], [3.141, 0.011, -5.907], [3.151, 8.311, -5.896], [3.15, 5.108, -5.907], [3.14, 3.214, -5.896], [-0.004, 0.011, -5.907], [0.005, 8.311, -5.896], [0.004, 5.108, -5.907], [-0.005, 3.214, -5.896], [1.573, 7.647, -4.994], [1.573, 5.681, -4.994], [1.573, 2.55, -4.994], [1.573, 0.584, -4.994], [4.718, 7.647, -4.994], [4.718, 5.681, -4.994], [4.718, 2.55, -4.994], [4.718, 0.584, -4.994], [4.718, 0.012, -3.178], [4.718, 8.314, -3.178], [4.718, 5.109, -3.178], [4.718, 3.217, -3.178], [1.573, 0.012, -3.178], [1.573, 8.314, -3.178], [1.573, 5.109, -3.178], [1.573, 3.217, -3.178], [3.145, 7.647, -2.27], [3.145, 5.681, -2.27], [3.145, 2.55, -2.27], [3.145, 0.584, -2.27], [0.0, 7.647, -2.27], [0.0, 5.681, -2.27], [0.0, 2.55, -2.27], [0.0, 0.584, -2.27], [0.0, 0.012, -0.454], [0.0, 8.314, -0.454], [0.0, 5.109, -0.454], [0.0, 3.217, -0.454], [3.145, 0.012, -0.454], [3.145, 8.314, -0.454], [3.145, 5.109, -0.454], [3.145, 3.217, -0.454], [4.718, 7.647, 0.454], [4.718, 5.681, 0.454], [4.718, 2.55, 0.454], [4.718, 0.584, 0.454], [1.573, 7.647, 0.454], [1.573, 5.681, 0.454], [1.573, 2.55, 0.454], [1.573, 0.584, 0.454], [1.573, 0.012, 2.27], [1.573, 8.314, 2.27], [1.573, 5.109, 2.27], [1.573, 3.217, 2.27], [4.718, 0.012, 2.27], [4.718, 8.314, 2.27], [4.718, 5.109, 2.27], [4.718, 3.217, 2.27], [0.0, 7.647, 3.178], [0.0, 5.681, 3.178], [0.0, 2.55, 3.178], [0.0, 0.584, 3.178], [3.145, 7.647, 3.178], [3.145, 5.681, 3.178], [3.145, 2.55, 3.178], [3.145, 0.584, 3.178], [3.145, 0.012, 4.994], [3.145, 8.314, 4.994], [3.145, 5.109, 4.994], [3.145, 3.217, 4.994], [0.0, 0.012, 4.994], [0.0, 8.314, 4.994], [0.0, 5.109, 4.994], [0.0, 3.217, 4.994], [1.572, 7.652, 5.915], [1.57, 5.691, 5.882], [1.572, 2.551, 5.907], [1.578, 0.588, 5.897], [4.718, 7.652, 5.915], [4.715, 5.69, 5.882], [4.717, 2.551, 5.908], [4.724, 0.587, 5.899], [1.555, 5.114, 7.686], [4.7, 5.114, 7.687], [1.603, 10.209, 7.711], [4.748, 10.209, 7.714], [1.563, 3.215, 7.724], [4.709, 3.214, 7.725], [4.717, 8.315, 7.748], [1.571, 8.315, 7.748], [6.27, 5.7, 8.559], [3.124, 5.699, 8.561], [3.183, 0.587, 8.604], [0.04, 0.586, 8.611], [3.135, 2.547, 8.644], [6.282, 2.548, 8.645], [6.286, 7.653, 8.669], [3.141, 7.654, 8.668], [6.237, 5.098, 10.347], [3.091, 5.096, 10.349], [3.242, 10.243, 10.421], [0.121, 10.232, 10.425], [6.255, 3.225, 10.454], [3.105, 3.221, 10.455], [6.273, 8.339, 10.533], [3.126, 8.342, 10.526], [4.661, 5.681, 11.161], [1.515, 5.682, 11.167], [4.845, 0.672, 11.284], [1.702, 0.677, 11.31], [4.677, 2.648, 11.419], [1.532, 2.625, 11.428], [1.544, 7.627, 11.42], [4.682, 7.633, 11.429], [4.49, 5.362, 13.0], [1.33, 5.361, 13.005], [5.602, 0.412, 13.093], [2.685, 0.291, 13.131], [4.476, 3.347, 13.238], [1.33, 3.333, 13.245], [1.306, 7.354, 13.38], [4.455, 7.332, 13.379], [4.425, 8.99, 14.428], [6.018, 3.871, 14.466], [2.864, 3.892, 14.474], [1.203, 8.956, 14.458], [4.417, 1.715, 14.666], [2.874, 6.766, 14.629], [6.011, 6.769, 14.639], [1.204, 1.727, 14.706], [5.959, 0.228, 15.363], [2.802, 0.255, 15.442], [1.284, 5.304, 15.461], [4.433, 5.3, 15.468], [2.816, 8.699, 15.949], [5.957, 8.687, 15.972], [4.424, 3.623, 16.049], [1.278, 3.626, 16.05], [2.827, 2.143, 16.752], [5.99, 2.136, 16.745], [4.396, 7.233, 16.763], [1.255, 7.229, 16.765], [4.389, 10.062, 16.982], [1.246, 10.053, 16.971], [2.849, 4.964, 17.006], [5.994, 4.958, 17.007], [2.826, 8.608, 17.756], [5.969, 8.609, 17.762], [1.267, 3.505, 17.796], [4.413, 3.504, 17.794], [2.829, 6.891, 18.337], [5.972, 6.889, 18.336], [1.261, 1.783, 18.34], [4.405, 1.784, 18.339], [2.831, 0.334, 19.107], [5.974, 0.337, 19.106], [1.257, 5.448, 19.114], [4.402, 5.448, 19.114], [2.837, 3.148, 19.353], [5.98, 3.148, 19.351], [1.256, 8.26, 19.331], [4.398, 8.259, 19.333], [2.829, 6.807, 20.113], [5.973, 6.808, 20.112], [1.261, 1.7, 20.115], [4.406, 1.698, 20.114], [2.829, 5.086, 20.68], [5.973, 5.086, 20.679], [1.259, 10.18, 20.677], [4.406, 10.181, 20.677], [2.831, 8.731, 21.452], [5.978, 8.732, 21.452], [1.258, 3.635, 21.451], [4.402, 3.634, 21.45], [2.838, 1.347, 21.684], [5.983, 1.35, 21.683], [1.253, 6.45, 21.675], [4.397, 6.451, 21.677], [2.826, 5.003, 22.456], [5.971, 5.004, 22.455], [1.263, 10.098, 22.454], [4.41, 10.098, 22.453], [2.832, 3.279, 23.016], [5.977, 3.279, 23.016], [1.255, 8.376, 23.017], [4.402, 8.377, 23.018]]}}, {"contact_face": "(021)", "contact_strains_percent": [3.8, 2.4], "area_angstrom2": 64.1, "formula": "Al36B42Ga39N77V48", "electron_barrier_eV": 1.49, "hole_barrier_eV": 2.7, "interface_energy_J_per_m2": 2.41, "rough_electron_barrier_at_the_opposite_face_eV": 1.84, "k_mesh": [4, 4, 1], "largest_force_eV_per_angstrom": 0.084, "relaxation_settled": true, "thickest_mixed_layer_angstrom": 0.0, "contact_atoms": 90, "contact_atoms_over_3.6_angstrom_from_the_semiconductors": 55, "structure_from_the_learned_potential": {"lattice_angstrom": [[6.291, 0.0, 0.0], [0.0, 10.195, 0.0], [-0.029, -4.348, 39.691]], "species": ["V", "V", "V", "V", "V", "V", "V", "V", "B", "B", "B", "B", "B", "B", "B", "B", "V", "V", "V", "V", "V", "V", "V", "V", "N", "N", "N", "N", "N", "Ga", "Ga", "Ga", "N", "N", "Al", "Al", "Al", "Al", "N", "N", "Ga", "N", "N", "N", "N", "Ga", "Ga", "Ga", "N", "Al", "Al", "Al", "Al", "N", "N", "N", "N", "N", "N", "N", "Ga", "Ga", "Ga", "Ga", "Al", "N", "Al", "N", "Al", "N", "Al", "N", "Ga", "N", "Ga", "N", "Ga", "N", "Ga", "N", "Al", "N", "Al", "N", "Al", "N", "Al", "N", "Ga", "N", "Ga", "N", "Ga", "N", "Ga", "N", "Al", "N", "Al", "N", "Al", "N", "Al", "N", "Ga", "N", "Ga", "N", "Ga", "N", "Ga", "N", "Al", "N", "Al", "N", "Al", "N", "Al", "N", "Ga", "N", "Ga", "N", "Ga", "N", "Ga", "N", "Al", "N", "Al", "N", "Al", "N", "Al", "N", "Ga", "N", "Ga", "N", "Ga", "N", "Ga", "N", "Al", "Al", "Al", "Al", "N", "N", "N", "N", "Ga", "Ga", "N", "N", "Ga", "Ga", "N", "N", "Al", "Al", "N", "N", "N", "N", "Al", "Al", "N", "N", "N", "N", "Ga", "Ga", "Ga", "Ga", "B", "B", "V", "V", "V", "V", "V", "V", "V", "V", "B", "B", "B", "B", "B", "B", "B", "B", "V", "V", "V", "V", "V", "V", "V", "V", "B", "B", "B", "B", "B", "B", "B", "B", "V", "V", "V", "V", "V", "V", "V", "V", "B", "B", "B", "B", "B", "B", "B", "B", "V", "V", "V", "V", "V", "V", "V", "V", "B", "B", "B", "B", "B", "B", "B", "B"], "cartesian_positions_angstrom": [[0.026, 7.603, -16.916], [3.12, 7.603, -16.915], [4.717, 2.504, -16.884], [1.572, 2.511, -16.88], [4.718, 9.896, -16.703], [0.007, 4.78, -16.653], [3.139, 4.78, -16.653], [1.573, 9.876, -16.661], [3.139, 1.154, -15.952], [0.005, 1.154, -15.952], [4.718, 6.221, -15.949], [1.574, 6.275, -15.831], [4.72, 7.981, -15.487], [0.004, 2.85, -15.345], [3.139, 2.85, -15.345], [1.574, 7.999, -15.299], [6.18, 9.421, -14.554], [3.262, 9.419, -14.553], [4.717, 4.372, -14.517], [1.572, 4.389, -14.493], [4.719, 1.39, -14.394], [6.166, 6.63, -14.364], [1.574, 1.356, -14.37], [3.27, 6.629, -14.362], [4.719, 8.065, -13.986], [0.012, 5.085, -13.262], [3.132, 5.084, -13.262], [0.006, 0.684, -13.158], [3.138, 0.685, -13.158], [-0.002, 2.837, -13.029], [3.153, 2.838, -13.03], [1.57, 8.083, -12.872], [0.132, 8.324, -11.43], [3.012, 8.324, -11.431], [0.013, 10.226, -11.372], [3.134, 10.225, -11.373], [0.002, 5.074, -11.346], [3.143, 5.074, -11.346], [3.145, 3.195, -11.184], [6.289, 3.195, -11.184], [4.717, 7.665, -10.659], [4.718, 5.707, -10.518], [1.572, 5.678, -10.461], [4.718, 0.541, -10.462], [1.573, 0.577, -10.434], [4.717, 2.492, -10.356], [1.572, 2.508, -10.345], [1.573, 7.625, -10.306], [4.718, 8.276, -8.746], [4.718, 5.122, -8.647], [4.718, 10.167, -8.637], [1.573, 5.087, -8.611], [1.573, 10.202, -8.607], [4.718, 3.221, -8.591], [1.572, 3.203, -8.569], [1.572, 8.315, -8.563], [6.287, 5.68, -7.737], [3.149, 5.68, -7.737], [3.156, 0.573, -7.725], [6.28, 0.573, -7.725], [3.174, 7.64, -7.725], [6.261, 7.64, -7.725], [6.282, 2.542, -7.683], [3.154, 2.542, -7.683], [3.149, 0.005, -5.897], [3.154, 8.305, -5.917], [3.148, 5.11, -5.899], [3.146, 3.216, -5.89], [-0.002, 0.005, -5.897], [-0.009, 8.305, -5.916], [-0.001, 5.11, -5.899], [-0.001, 3.216, -5.89], [1.573, 7.647, -4.994], [1.573, 5.681, -4.994], [1.573, 2.55, -4.994], [1.573, 0.584, -4.994], [4.718, 7.647, -4.994], [4.718, 5.681, -4.994], [4.718, 2.55, -4.994], [4.718, 0.584, -4.994], [4.718, 0.012, -3.178], [4.718, 8.314, -3.178], [4.718, 5.109, -3.178], [4.718, 3.217, -3.178], [1.573, 0.012, -3.178], [1.573, 8.314, -3.178], [1.573, 5.109, -3.178], [1.573, 3.217, -3.178], [3.145, 7.647, -2.27], [3.145, 5.681, -2.27], [3.145, 2.55, -2.27], [3.145, 0.584, -2.27], [0.0, 7.647, -2.27], [0.0, 5.681, -2.27], [0.0, 2.55, -2.27], [0.0, 0.584, -2.27], [0.0, 0.012, -0.454], [0.0, 8.314, -0.454], [0.0, 5.109, -0.454], [0.0, 3.217, -0.454], [3.145, 0.012, -0.454], [3.145, 8.314, -0.454], [3.145, 5.109, -0.454], [3.145, 3.217, -0.454], [4.718, 7.647, 0.454], [4.718, 5.681, 0.454], [4.718, 2.55, 0.454], [4.718, 0.584, 0.454], [1.573, 7.647, 0.454], [1.573, 5.681, 0.454], [1.573, 2.55, 0.454], [1.573, 0.584, 0.454], [1.573, 0.012, 2.27], [1.573, 8.314, 2.27], [1.573, 5.109, 2.27], [1.573, 3.217, 2.27], [4.718, 0.012, 2.27], [4.718, 8.314, 2.27], [4.718, 5.109, 2.27], [4.718, 3.217, 2.27], [0.0, 7.647, 3.178], [0.0, 5.681, 3.178], [0.0, 2.55, 3.178], [0.0, 0.584, 3.178], [3.145, 7.647, 3.178], [3.145, 5.681, 3.178], [3.145, 2.55, 3.178], [3.145, 0.584, 3.178], [3.145, 0.012, 4.994], [3.145, 8.314, 4.994], [3.145, 5.109, 4.994], [3.145, 3.217, 4.994], [0.0, 0.012, 4.994], [0.0, 8.314, 4.994], [0.0, 5.109, 4.994], [0.0, 3.217, 4.994], [1.573, 7.651, 5.89], [1.573, 5.686, 5.907], [1.573, 2.548, 5.888], [1.572, 0.585, 5.92], [4.718, 7.651, 5.89], [4.718, 5.686, 5.907], [4.718, 2.548, 5.888], [4.717, 0.585, 5.92], [1.576, 5.108, 7.7], [4.721, 5.108, 7.7], [4.717, 10.2, 7.73], [1.572, 10.2, 7.73], [4.718, 8.311, 7.715], [1.573, 8.311, 7.715], [1.572, 3.214, 7.717], [4.718, 3.214, 7.717], [6.29, 2.524, 8.592], [3.145, 2.523, 8.592], [0.003, 5.694, 8.628], [3.149, 5.694, 8.628], [6.291, 7.666, 8.61], [3.146, 7.666, 8.61], [6.289, 0.572, 8.668], [3.144, 0.572, 8.668], [3.155, 5.078, 10.378], [0.01, 5.078, 10.378], [6.289, 3.216, 10.402], [3.143, 3.216, 10.402], [3.144, 8.321, 10.426], [6.289, 8.321, 10.426], [6.286, 10.224, 10.498], [3.141, 10.224, 10.498], [4.732, 5.618, 11.376], [1.587, 5.618, 11.376], [4.711, 0.637, 11.415], [1.566, 0.637, 11.415], [1.569, 2.686, 11.4], [4.715, 2.686, 11.4], [1.571, 7.725, 11.433], [4.717, 7.725, 11.433], [4.7, 4.74, 12.626], [1.555, 4.74, 12.626], [4.699, 0.947, 13.324], [1.553, 0.948, 13.325], [3.101, 6.26, 13.364], [6.247, 6.26, 13.364], [6.269, 3.392, 13.588], [3.123, 3.393, 13.588], [1.548, 8.514, 13.841], [4.693, 8.514, 13.841], [4.686, 4.877, 14.33], [1.541, 4.877, 14.33], [3.122, 9.937, 14.396], [6.267, 9.937, 14.396], [3.122, 1.445, 14.903], [6.267, 1.445, 14.903], [4.685, 6.57, 14.959], [1.539, 6.57, 14.959], [1.547, 2.925, 15.655], [4.693, 2.925, 15.655], [3.115, 8.023, 15.737], [6.26, 8.023, 15.737], [4.693, 0.14, 15.97], [1.548, 0.14, 15.969], [6.26, 5.226, 15.904], [3.115, 5.226, 15.904], [4.688, 6.645, 16.742], [1.543, 6.645, 16.742], [6.264, 1.575, 16.71], [3.119, 1.575, 16.71], [4.689, 8.383, 17.32], [1.543, 8.384, 17.32], [6.264, 3.29, 17.273], [3.118, 3.29, 17.273], [4.69, 4.726, 18.066], [1.545, 4.727, 18.065], [6.263, 9.835, 18.088], [3.117, 9.835, 18.088], [4.691, 1.923, 18.287], [1.546, 1.922, 18.287], [6.263, 7.01, 18.311], [3.116, 7.01, 18.311], [4.689, 8.467, 19.088], [1.544, 8.468, 19.089], [6.263, 3.369, 19.062], [3.116, 3.369, 19.062], [4.689, 10.192, 19.659], [1.544, 10.194, 19.663], [6.263, 5.088, 19.643], [3.116, 5.088, 19.643], [4.69, 6.541, 20.426], [1.544, 6.54, 20.429], [6.266, 1.446, 20.434], [3.114, 1.446, 20.434], [4.69, 3.727, 20.638], [1.545, 3.726, 20.64], [6.264, 8.83, 20.654], [3.116, 8.83, 20.653], [4.689, 0.075, 21.438], [1.544, 0.082, 21.447], [6.268, 5.172, 21.422], [3.111, 5.172, 21.422], [4.689, 1.792, 21.988], [1.544, 1.799, 22.031], [6.268, 6.901, 21.989], [3.109, 6.901, 21.989]]}, "structure_relaxed_in_r2scan": {"lattice_angstrom": [[6.291, 0.0, 0.0], [0.0, 10.195, 0.0], [-0.013, -4.314, 39.674]], "species": ["V", "V", "V", "V", "V", "V", "V", "V", "B", "B", "B", "B", "B", "B", "B", "B", "V", "V", "V", "V", "V", "V", "V", "V", "N", "N", "N", "N", "N", "Ga", "Ga", "Ga", "N", "N", "Al", "Al", "Al", "Al", "N", "N", "Ga", "N", "N", "N", "N", "Ga", "Ga", "Ga", "N", "Al", "Al", "Al", "Al", "N", "N", "N", "N", "N", "N", "N", "Ga", "Ga", "Ga", "Ga", "Al", "N", "Al", "N", "Al", "N", "Al", "N", "Ga", "N", "Ga", "N", "Ga", "N", "Ga", "N", "Al", "N", "Al", "N", "Al", "N", "Al", "N", "Ga", "N", "Ga", "N", "Ga", "N", "Ga", "N", "Al", "N", "Al", "N", "Al", "N", "Al", "N", "Ga", "N", "Ga", "N", "Ga", "N", "Ga", "N", "Al", "N", "Al", "N", "Al", "N", "Al", "N", "Ga", "N", "Ga", "N", "Ga", "N", "Ga", "N", "Al", "N", "Al", "N", "Al", "N", "Al", "N", "Ga", "N", "Ga", "N", "Ga", "N", "Ga", "N", "Al", "Al", "Al", "Al", "N", "N", "N", "N", "Ga", "Ga", "N", "N", "Ga", "Ga", "N", "N", "Al", "Al", "N", "N", "N", "N", "Al", "Al", "N", "N", "N", "N", "Ga", "Ga", "Ga", "Ga", "B", "B", "V", "V", "V", "V", "V", "V", "V", "V", "B", "B", "B", "B", "B", "B", "B", "B", "V", "V", "V", "V", "V", "V", "V", "V", "B", "B", "B", "B", "B", "B", "B", "B", "V", "V", "V", "V", "V", "V", "V", "V", "B", "B", "B", "B", "B", "B", "B", "B", "V", "V", "V", "V", "V", "V", "V", "V", "B", "B", "B", "B", "B", "B", "B", "B"], "cartesian_positions_angstrom": [[0.036, 7.618, -16.921], [3.11, 7.618, -16.921], [4.718, 2.521, -16.902], [1.573, 2.52, -16.9], [4.718, 9.899, -16.711], [0.01, 4.79, -16.662], [3.136, 4.79, -16.662], [1.573, 9.883, -16.686], [3.143, 1.155, -15.959], [0.003, 1.155, -15.959], [4.718, 6.22, -15.955], [1.573, 6.283, -15.838], [4.718, 7.982, -15.51], [0.002, 2.859, -15.364], [3.143, 2.859, -15.364], [1.573, 8.047, -15.303], [6.164, 9.442, -14.573], [3.272, 9.442, -14.573], [4.718, 4.399, -14.512], [1.573, 4.39, -14.512], [4.718, 1.401, -14.413], [6.182, 6.643, -14.383], [1.573, 1.369, -14.4], [3.254, 6.643, -14.383], [4.718, 8.069, -13.998], [-0.001, 5.086, -13.274], [3.147, 5.085, -13.274], [-0.006, 0.681, -13.176], [3.152, 0.681, -13.176], [-0.007, 2.838, -13.026], [3.153, 2.838, -13.026], [1.573, 8.018, -12.877], [0.131, 8.336, -11.411], [3.014, 8.336, -11.411], [0.014, 10.227, -11.381], [3.132, 10.227, -11.381], [0.005, 5.085, -11.351], [3.141, 5.085, -11.351], [3.145, 3.21, -11.173], [6.292, 3.21, -11.173], [4.718, 7.678, -10.664], [4.718, 5.718, -10.512], [1.573, 5.691, -10.451], [4.718, 0.554, -10.46], [1.573, 0.589, -10.43], [4.718, 2.506, -10.362], [1.573, 2.52, -10.349], [1.573, 7.643, -10.308], [4.718, 8.283, -8.733], [4.718, 5.127, -8.657], [4.718, 10.174, -8.648], [1.573, 5.094, -8.62], [1.573, 10.208, -8.617], [4.718, 3.226, -8.581], [1.573, 3.21, -8.557], [1.573, 8.322, -8.55], [6.286, 5.685, -7.73], [3.15, 5.685, -7.731], [3.156, 0.58, -7.72], [6.28, 0.58, -7.72], [3.176, 7.645, -7.729], [6.261, 7.645, -7.729], [6.282, 2.546, -7.688], [3.154, 2.546, -7.688], [3.148, 0.006, -5.904], [3.154, 8.306, -5.908], [3.148, 5.109, -5.906], [3.146, 3.216, -5.884], [-0.003, 0.006, -5.904], [-0.009, 8.306, -5.908], [-0.002, 5.109, -5.906], [-0.001, 3.216, -5.884], [1.573, 7.647, -4.994], [1.573, 5.681, -4.994], [1.573, 2.55, -4.994], [1.573, 0.584, -4.994], [4.718, 7.647, -4.994], [4.718, 5.681, -4.994], [4.718, 2.55, -4.994], [4.718, 0.584, -4.994], [4.718, 0.012, -3.178], [4.718, 8.314, -3.178], [4.718, 5.109, -3.178], [4.718, 3.217, -3.178], [1.573, 0.012, -3.178], [1.573, 8.314, -3.178], [1.573, 5.109, -3.178], [1.573, 3.217, -3.178], [3.145, 7.647, -2.27], [3.145, 5.681, -2.27], [3.145, 2.55, -2.27], [3.145, 0.584, -2.27], [0.0, 7.647, -2.27], [0.0, 5.681, -2.27], [0.0, 2.55, -2.27], [0.0, 0.584, -2.27], [0.0, 0.012, -0.454], [0.0, 8.314, -0.454], [0.0, 5.109, -0.454], [0.0, 3.217, -0.454], [3.145, 0.012, -0.454], [3.145, 8.314, -0.454], [3.145, 5.109, -0.454], [3.145, 3.217, -0.454], [4.718, 7.647, 0.454], [4.718, 5.681, 0.454], [4.718, 2.55, 0.454], [4.718, 0.584, 0.454], [1.573, 7.647, 0.454], [1.573, 5.681, 0.454], [1.573, 2.55, 0.454], [1.573, 0.584, 0.454], [1.573, 0.012, 2.27], [1.573, 8.314, 2.27], [1.573, 5.109, 2.27], [1.573, 3.217, 2.27], [4.718, 0.012, 2.27], [4.718, 8.314, 2.27], [4.718, 5.109, 2.27], [4.718, 3.217, 2.27], [0.0, 7.647, 3.178], [0.0, 5.681, 3.178], [0.0, 2.55, 3.178], [0.0, 0.584, 3.178], [3.145, 7.647, 3.178], [3.145, 5.681, 3.178], [3.145, 2.55, 3.178], [3.145, 0.584, 3.178], [3.145, 0.012, 4.994], [3.145, 8.314, 4.994], [3.145, 5.109, 4.994], [3.145, 3.217, 4.994], [0.0, 0.012, 4.994], [0.0, 8.314, 4.994], [0.0, 5.109, 4.994], [0.0, 3.217, 4.994], [1.572, 7.651, 5.899], [1.572, 5.686, 5.894], [1.572, 2.543, 5.895], [1.572, 0.582, 5.921], [4.718, 7.651, 5.899], [4.718, 5.685, 5.894], [4.718, 2.543, 5.895], [4.718, 0.582, 5.921], [1.571, 5.098, 7.691], [4.716, 5.098, 7.692], [4.716, 10.192, 7.747], [1.57, 10.192, 7.747], [4.716, 8.303, 7.716], [1.57, 8.303, 7.716], [1.57, 3.201, 7.714], [4.716, 3.201, 7.714], [6.288, 2.507, 8.608], [3.143, 2.507, 8.608], [-0.002, 5.687, 8.595], [3.143, 5.687, 8.595], [6.288, 7.66, 8.631], [3.143, 7.66, 8.631], [6.288, 0.559, 8.68], [3.142, 0.559, 8.68], [3.143, 5.055, 10.35], [-0.002, 5.055, 10.35], [6.287, 3.194, 10.4], [3.141, 3.194, 10.4], [3.141, 8.297, 10.448], [6.286, 8.297, 10.448], [6.285, 10.199, 10.54], [3.14, 10.199, 10.54], [4.716, 5.592, 11.288], [1.571, 5.592, 11.289], [4.712, 0.604, 11.45], [1.566, 0.603, 11.451], [1.568, 2.678, 11.432], [4.713, 2.677, 11.431], [1.568, 7.646, 11.449], [4.713, 7.646, 11.448], [4.709, 4.835, 12.605], [1.563, 4.833, 12.605], [4.707, 0.993, 13.366], [1.562, 0.991, 13.366], [3.131, 6.341, 13.439], [6.276, 6.341, 13.439], [6.279, 3.472, 13.631], [3.136, 3.472, 13.631], [1.56, 8.596, 13.817], [4.706, 8.594, 13.818], [4.706, 4.943, 14.326], [1.56, 4.942, 14.325], [3.134, 10.002, 14.437], [6.278, 10.002, 14.437], [3.135, 1.513, 14.917], [6.278, 1.513, 14.917], [4.705, 6.643, 14.968], [1.56, 6.644, 14.968], [1.56, 2.982, 15.664], [4.706, 2.984, 15.663], [3.133, 8.095, 15.732], [6.278, 8.095, 15.732], [4.706, 0.204, 16.002], [1.56, 0.206, 16.0], [6.277, 5.287, 15.916], [3.134, 5.287, 15.916], [4.705, 6.709, 16.744], [1.56, 6.708, 16.743], [6.277, 1.636, 16.721], [3.134, 1.636, 16.721], [4.705, 8.448, 17.314], [1.56, 8.448, 17.313], [6.277, 3.348, 17.279], [3.134, 3.348, 17.279], [4.705, 4.78, 18.054], [1.56, 4.779, 18.052], [6.279, 9.893, 18.081], [3.132, 9.893, 18.081], [4.705, 1.984, 18.29], [1.56, 1.985, 18.287], [6.278, 7.074, 18.302], [3.132, 7.074, 18.302], [4.705, 8.527, 19.079], [1.56, 8.528, 19.08], [6.277, 3.429, 19.057], [3.133, 3.429, 19.057], [4.705, 10.245, 19.648], [1.56, 10.247, 19.651], [6.279, 5.14, 19.626], [3.131, 5.14, 19.626], [4.705, 6.588, 20.404], [1.56, 6.588, 20.401], [6.283, 1.502, 20.42], [3.127, 1.502, 20.42], [4.705, 3.778, 20.625], [1.56, 3.77, 20.623], [6.28, 8.882, 20.645], [3.13, 8.882, 20.645], [4.705, 0.126, 21.418], [1.56, 0.134, 21.426], [6.283, 5.22, 21.4], [3.127, 5.22, 21.4], [4.705, 1.844, 21.965], [1.56, 1.843, 22.012], [6.282, 6.945, 21.962], [3.128, 6.945, 21.962]]}}], "notes_on_the_results": {"notes": ["the search could add or remove atoms at the chemical potentials given, as if from a reservoir, and the interface energy includes what that gained; had the two crystals been their only source, with pure elements left over or the alloy's proportions shifted, the same cells would give 3.34 J/m², or less if those elements reacted in turn"]}, "run_times": ["structure search with the learned potential PET-MAD, 8 runs (122 to 248 atoms): 570 to 1,297 s each on 16 vCPUs (AMD EPYC).", "r²SCAN relaxation in our DFT code, 2 runs (242 to 248 atoms): 557 to 689 s each on 16 vCPUs (Intel Xeon).", "r²SCAN single point in our DFT code (248 atoms): 3,238 s on 16 vCPUs (Intel Xeon).", "r²SCAN single point in our DFT code (242 atoms): 354 s on 16 vCPUs (Intel Xeon)."]}